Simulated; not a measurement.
{"formula": "WSe2", "space_group": "R3m", "property": "point defect", "of": {"defect": "Mo on W's site"}, "method": {"name": "HSE06 supercell at one k-point, with the atoms held where r²SCAN+rVV10 left them after a search in PBEsol, and corrected for its size", "program": "VASP 6.6.1, with our DFT code for the band gap and the permittivities, and pydefect 0.10.1 for the correction", "known_error": "Twelve levels of V to Ni in five semiconductors, none an oxide or halide, lay 0.2 eV too near the valence band on average and up to 0.75; those tests had no 4d or 5d guest."}, "notes": ["Charges from +2 to 0 were calculated, in a supercell of 48 atoms whose images lie 10.1 Å apart. There, at one mean-value k-point, away from Γ, VASP relaxed nine defect structures with PBEsol, and then, with r²SCAN+rVV10, the best at each charge that the defect held. A relaxation stops, often at its first step in the second functional, once it is predicted to gain under 4 meV more in the first or 8 meV in the second, and that gain is counted. One that runs out of steps may have up to 50 meV left. The size correction (after Kumagai and Oba) uses a static permittivity of 6.3 to 14.6 by axis.", "VASP then ran HSE06 on one of the defect's structures and on the perfect cell, with the atoms held. Those are the states that were stable in r²SCAN or might become so, with any other spin that lay lowest in PBEsol but that neither of the two could hold, and the hybrid hasn't tested any other charge. The valence-band top is the perfect cell's highest level, moved by r²SCAN's step from its k-point to the true top, and the gap of 1.5 eV is HSE06's by our DFT code. These values leave out spin–orbit coupling, which narrows the ground state's gap by 0.15 eV.", "Each charge's spin was chosen at a k-point that splits degenerate levels, and in PBEsol unless another came close there, so a higher one may be the true one. Only the nearest neighbours are listed, so longer bonds may be left out.", "The remaining notes are on the crystal's structure and ground state.", "The gap in r²SCAN+rVV10 is typically 20 to 30% too narrow, by our tests.", "With spin–orbit coupling a gap in r²SCAN+rVV10 is usually too narrow, so it needn't be nearer the real one than the gap without."], "caution": "Some of these results are doubtful; see the notes after them.", "values": {"host_band_gap_eV": 1.54, "stable_charges": [0], "further_charges_may_be_stable": true, "transition_levels": []}, "structure": {"cell": {"a": 3.302, "c": 19.741}, "sites": [["W", "3a", 0, 0, 0], ["Se", "3a", 0, 0, 0.2491], ["Se", "3a", 0, 0, 0.4177]], "relaxed_in": "r²SCAN+rVV10", "starting_structure": "a calculated one from the Alexandria database"}, "ground_state": {"method": "r²SCAN+rVV10", "program": "our DFT code", "energy_above_hull_meV_per_atom": 0, "magnetic_order": "none"}, "notes_on_the_results": {"notes": ["The defect is neutral at every Fermi level, with no level found in the gap. No positive state was found to be stable in the gap. No negative state was found to be stable in the gap.", "Counting from the valence-band top, the study from r²SCAN+rVV10's energies, in the same gap, has no level in the gap.", "At a charge of 0, it has 6 Se at 2.53 Å, where W had 6 Se at 2.53 Å.", "Where Mo has a partly filled d or f shell, its levels are less sure, since its structures and spins come from semilocal functionals, and a hybrid too can misplace such a shell. No run was made at a negative charge, since the search stops where PBEsol shows no level of the defect's own for more electrons, so such a state isn't ruled out."]}, "run_times": {"this_property": ["Our DFT code, r²SCAN single point, 2 runs (3 atoms): 5 s (196 k-points) and 8 s (722 k-points) on 4 vCPUs (AMD EPYC).", "Our DFT code, r²SCAN single point with band energies, 4 runs (3 atoms): from 5 s (196 k-points, bands at 26 k-points) to 8 s (196 k-points, bands at 112 k-points) on 4 vCPUs (AMD EPYC), summing to 24 s.", "Our DFT code, HSE06 single point with band energies (3 atoms, 256 k-points, bands at 4 k-points): 21 s on 16 vCPUs (AMD EPYC).", "Our DFT code, r²SCAN DFPT Γ-point phonons, permittivity and Born charges with their ground state (3 atoms, 256 k-points, further k-points of its own for the field's response): 15 s on 4 vCPUs (AMD EPYC).", "pydefect, finite-size charge corrections, 5 runs: 2 s each on 4 vCPUs (Intel Xeon), summing to 10 s.", "Its runs, timed or not, include those on the perfect crystal, and the semilocal search for the defect's structures."]}}